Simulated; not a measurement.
{"formula": "PrPO4", "space_group": "P2_1/c", "property": "band gap", "method": {"name": "HSE06, without phonons or spin–orbit coupling", "program": "our DFT code"}, "notes": ["Real 4f levels can lie within the gap, and absorb light below it.", "Coordinates of k are in the reciprocal axes of the conventional cell.", "The remaining notes are on the crystal's structure and ground state.", "Pr is calculated as trivalent, with its 4f electrons held in the core, so their moment and levels are left out. Its PAW file is pslibrary's, regenerated with an added f projector that was set by agreement with VASP."], "caution": "The crystal's structure or ground state is in some doubt; see the notes after the results.", "values": {"band_gap_eV": 7.44, "gap_type": "indirect", "valence_top_at": "zone-boundary point k = (0.5, 0, 0)", "conduction_bottom_at": "Γ", "least_direct_gap_eV": 7.5, "least_direct_gap_at": "Γ"}, "structure": {"cell": {"a": 6.453, "b": 7.034, "c": 8.215, "beta": 126.29}, "sites": [["Pr", "4e", 0.1823, 0.1583, 0.282], ["P", "4e", 0.3091, 0.6627, 0.1965], ["O", "4e", 0.1179, 0.6684, 0.6191], ["O", "4e", 0.1931, 0.5062, 0.2506], ["O", "4e", 0.3335, 0.6056, 0.0275], ["O", "4e", 0.4153, 0.2129, 0.1262]], "relaxed_in": "r²SCAN", "starting_structure": "a measured one from the Crystallography Open Database"}, "ground_state": {"method": "r²SCAN", "program": "our DFT code", "energy_above_hull_meV_per_atom": 0, "band_gap_eV": 6.3, "magnetic_order_without_4f_moments": "none"}, "notes_on_the_results": {"notes": ["The remaining notes are on the crystal's structure and ground state.", "Only estimates put some other structures of this formula higher, so one may still be lower. They rest partly on a stored DFT result in VASP's r²SCAN, shifted by a fit to the scale of our DFT code's r²SCAN, and partly on a structure that a learned potential relaxed, and DFT didn't."], "on_the_method": {"known_error": "In our tests on 19 crystals other than halides to which it gave over 6 eV, HSE06 missed the measured gap, mostly an edge of absorption, by 0.65 eV on average, and was usually too narrow."}}, "run_times": {"this_property": ["Our DFT code, HSE06 single point with band energies (24 atoms, 3×3×3 k-mesh, bands at 10 k-points): 3.2 min on 16 vCPUs (AMD EPYC)."]}}